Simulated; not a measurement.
{"formula": "InSeBr", "space_group": "C2/m", "property": "one free layer's structure and bands, and the energy to peel it off the crystal", "method": {"name": "r²SCAN+rVV10, with HSE06 for the gap that is marked so", "program": "dft", "known_error": "In our tests its exfoliation energies lay within the wide scatter of measurements for three crystals and 35% under the one measurement for a fourth, the gaps of 11 monolayers were on average a fifth narrower than tunnelling spectra give on a substrate (which itself narrows them), and the ionisation energies of three dichalcogenides were within 0.15 eV of the usual values on a substrate, so that with the narrow gaps their affinities came out 0.4 to 0.6 eV too large, while wide-gap BN's ionisation energy was 1.5 eV too small. Those tests were all without HSE06."}, "notes": ["Here k is in the reciprocal vectors of the layer's cell.", "The layer's values leave out spin–orbit coupling.", "The shortest contact between the crystal's layers is Se–Se.", "The layer was relaxed with about 14 Å of vacuum between its images, keeping its symmetry, and wasn't tested for distortions or unstable vibrations. Its cell is converged to about 0.3% by its stress, with any steps made between relaxations in fixed cells.", "The space group and the ground state are the bulk crystal's, as are the sizes of the errors in the later notes, though their warnings about the method hold for the layer too.", "The remaining notes are on the crystal's structure and ground state.", "The gap in r²SCAN+rVV10 is typically 20 to 30% too narrow, by our tests."], "caution": "Some of these results are doubtful; see the notes after them.", "values": {"exfoliation_energy_meV_per_Å2": 12.6, "exfoliation_energy_meV_per_atom": 63, "layer_band_gap_eV": 2.65, "layer_gap_is_direct": null, "layer_least_direct_gap_eV": 2.68, "layer_least_direct_gap_at": "Γ", "layer_band_gap_hse06_eV": 3.21, "layer_ionisation_energy_eV": 6.82, "layer_electron_affinity_eV": 4.17, "layer_magnetic_order": "none", "layer_thickness_between_outermost_nuclei_Å": 3.57, "layer_strain_when_freed_percent": {"least": -0.6, "greatest": -0.1}, "layer_spacing_in_the_crystal_Å": 6.23, "shortest_contact_between_layers_Å": 3.79}, "structure": {"free_layer": {"layer_group_in_its_standard_setting": "c2/m11", "cell": {"a": 4.133, "b": 7.441, "gamma": 106.12}, "columns": ["element", "x", "y", "height_Å"], "atoms": [["In", 0.1445, 0.289, -0.148], ["In", 0.8555, 0.711, 0.148], ["Se", 0.701, 0.402, -1.506], ["Se", 0.299, 0.598, 1.506], ["Br", 0.9731, 0.9463, -1.786], ["Br", 0.0269, 0.0537, 1.786]], "relaxed_in": "r²SCAN+rVV10"}, "bulk_crystal": {"cell": {"a": 14.389, "b": 4.136, "c": 7.283, "beta": 121.26}, "sites": [["In", "4i", 0.141, 0, 0.4826], ["Se", "4i", 0.3638, 0, 0.739], ["Br", "4i", 0.1031, 0, 0.7888]], "relaxed_in": "r²SCAN+rVV10", "starting_structure": "a calculated one from the Open Quantum Materials Database"}}, "ground_state": {"method": "r²SCAN+rVV10", "program": "dft", "energy_above_hull_meV_per_atom": 46, "magnetic_order": "none"}, "notes_on_the_results": {"notes": ["The layer's gap comes out indirect, with its valence top at a point near k = (0.12, −0.06) and its conduction bottom at Γ, but by under 0.1 eV, too little for the method to settle.", "In HSE06, by the DFT code, at the same positions and without spin–orbit coupling, the layer's gap is 3.21 eV, direct or nearly so. The crystal's gap in HSE06 is 2.26 eV.", "The remaining notes are on the crystal's structure and ground state.", "The crystal lies 46 meV per atom above another structure of this formula, one built by analogy with a form of InTeBr, in space group P2_1/c."]}, "run_times": {"this_property": ["r²SCAN+rVV10 single point, 10 runs (6 atoms): from 10 s to 15 s (both of those: 90 k-points) on 4 vCPUs (Intel Xeon), summing to 2.1 min.", "r²SCAN+rVV10 relaxation in a fixed cell, 4 runs (6 atoms, 18 k-points, cell with vacuum, 6 steps): 22 to 27 s each on 4 vCPUs (Intel Xeon), summing to 95 s.", "r²SCAN+rVV10 single point with band energies (6 atoms, 18 k-points, bands at 50 k-points, cell with vacuum): 17 s on 16 vCPUs (Intel Xeon).", "r²SCAN+rVV10 single point with band energies (6 atoms, 18 k-points, bands at 37 k-points, cell with vacuum): 24 s on 4 vCPUs (Intel Xeon).", "HSE06 single point with band energies, 2 runs (6 atoms): 10 s (48 k-points, bands at 3 k-points) and 17 s (20 k-points, bands at 2 k-points) on 16 vCPUs (Intel Xeon).", "Together these used 28 vCPU-minutes."]}}